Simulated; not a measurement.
{"formula": "ZnSnN2", "space_group": "Pna2_1", "property": "relaxed structure and formation energy", "method": {"name": "r²SCAN", "program": "dft", "known_error": "On compounds other than oxides and halides in our tests, it missed measured formation enthalpies by 0.06 eV per atom and volumes by 1.6% on average. Its competing phases and elements may have used any of our builds. Put on one zero, their energies agreed within 0.13 meV per atom in nine of ten, but about one magnetic run in fifty ended in another state."}, "notes": ["A learned potential took the relaxation's first steps, and DFT finished it. No distortion of lower symmetry was looked for, except any that an order of spins or orbitals brings, so the crystal may be unstable against one.", "The values with spin–orbit coupling rest on a further run, with no atom moved. All the others leave it out.", "The hull is built from a list of measured and predicted phases of these elements, in the same method. Most of those were relaxed by a learned potential and then loosely by DFT, which in a few left the potential's cell as it was.", "A label such as N1 counts that element's sites, in the structure's order.", "The formation energy is relative to hcp Zn, grey Sn and N₂ molecules.", "Our list of phases has no other structure of this formula, so none was compared.", "The relaxed crystal is itself among the listed phases, one from the Materials Project."], "caution": "Some of these results are doubtful; see the notes after them.", "values": {"formation_energy_eV_per_atom": -0.089, "energy_above_hull_meV_per_atom": 0, "cohesive_energy_eV_per_atom": 3.67, "band_gap_eV": 0.53, "gap_is_direct": true, "least_direct_gap_eV": 0.53, "density_g_per_cm3": 6.54, "volume_Å3_per_atom": 13.47, "magnetic_order": "none", "formation_energy_with_spin_orbit_eV_per_atom": -0.085, "band_gap_with_spin_orbit_eV": 0.53, "least_direct_gap_with_spin_orbit_eV": 0.53, "dimensions_of_bonding": 3, "is_polar": true, "nearest_neighbours_Å": {"Zn–N": 2.05, "Sn–N": 2.06}, "neighbours": {"Zn": "4 N (3 at 2.05 and 1 at 2.07 Å) [ZnN₄ tetrahedron]", "Sn": "4 N (1 at 2.06, 2 at 2.07 and 1 at 2.08 Å) [SnN₄ tetrahedron]", "N1": "2 Zn at 2.05 Å and 2 Sn at 2.06 and 2.07 Å", "N2": "2 Zn at 2.05 and 2.07 Å and 2 Sn at 2.07 and 2.08 Å"}, "shortest_distances_of_other_pairs_Å": {"Zn–Sn": 3.34, "Zn–Zn": 3.36, "Sn–Sn": 3.37}, "lowest_mixture_of_other_formulas": [{"formula": "Zn3N2", "space_group": "Ia-3", "share_of_atoms": 0.417, "formation_energy_eV_per_atom": -0.029, "structure_is_from": "the Materials Project"}, {"formula": "N2", "space_group": "Pa-3", "share_of_atoms": 0.333, "formation_energy_eV_per_atom": -0.016, "structure_is_from": "the Materials Project"}, {"formula": "Sn", "share_of_atoms": 0.25}], "energy_above_that_mixture_meV_per_atom": -71}, "structure": {"cell": {"a": 5.847, "b": 6.733, "c": 5.474}, "sites": [["Zn", "4a", 0.0827, 0.125, 0], ["Sn", "4a", 0.088, 0.6249, 0.0004], ["N", "4a", 0.08, 0.1243, 0.3749], ["N", "4a", 0.0825, 0.6256, 0.3795]], "relaxed_in": "r²SCAN", "before_relaxation": {"source": "a calculated one from the Materials Project", "space_group": "Pna2_1", "cell": {"a": 5.854, "b": 6.737, "c": 5.481}, "sites": [["Zn", "4a", 0.0831, 0.1251, 0], ["Sn", "4a", 0.0884, 0.6249, 0.0005], ["N", "4a", 0.0797, 0.1242, 0.3747], ["N", "4a", 0.0824, 0.6256, 0.3795]]}}, "notes_on_the_results": {"notes": ["With a gap as narrow as this crystal's, r²SCAN can put the wrong valley lowest, as it does in Ge.", "Through its 4 N, Zn shares corners with 4 Zn (Zn–N–Zn 110°) and 8 Sn. Through its 4 N, Sn shares corners with 8 Zn and 4 Sn (Sn–N–Sn 109 to 110°).", "No moments survive from a start with parallel spins.", "The band gap is direct, at Γ.", "At its size, the gap in r²SCAN is typically 20 to 40% too narrow, by our tests, and can be under half the real one."]}, "run_times": {"relaxation_and_ground_state": ["The learned potential PET-MAD, first guess at the structure, which DFT may not use (16 atoms): 15 s on 4 vCPUs (AMD EPYC).", "r²SCAN single point, 4 runs (16 atoms): from 13 s (48 k-points, spin-polarised) to 31 s (256 k-points) on 4 vCPUs, summing to 84 s.", "r²SCAN relaxation (16 atoms, 96 k-points, 4 steps): 51 s on 4 vCPUs (Intel Xeon Platinum 8259CL).", "r²SCAN single point with band energies (16 atoms, 120 k-points, bands at 120 k-points): 11 s on 16 vCPUs (AMD EPYC).", "r²SCAN single point with band energies (16 atoms, 120 k-points, bands at 4 k-points): 3 s on one H100 GPU.", "r²SCAN+SOC single point with band energies (16 atoms, 54 k-points, bands at 11 k-points): 14 s on 16 vCPUs (AMD EPYC).", "Together these used 17 vCPU-minutes and 3 s of an H100."]}}